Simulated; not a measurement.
{"formula": "AgMg2InSe4", "space_group": "I-42m", "property": "point defect", "of": {"defect": "In on Mg's site"}, "method": {"name": "r²SCAN+rVV10 supercell at one k-point, searched from several starting structures in PBEsol, corrected for its size, and set against HSE06's band edges", "program": "VASP 6.6.1, with our DFT code for the band edges and the permittivity, and pydefect 0.10.1 for the correction", "known_error": "This sort of defect wasn't checked systematically, but donors' levels deeper than 0.1 eV were 0.4 eV from measured ones on average, and anion vacancies' 0.6 eV; formation energies were 0.5 eV off for Schottky and Frenkel pairs, nearly all in halides, and a like calculation of neutral oxygen vacancies was 0.8 eV off."}, "notes": ["Charges from +1 to −1 were calculated, in a supercell of 48 atoms whose images lie 11.2 Å apart. There, at one mean-value k-point, away from Γ, VASP relaxed nine defect structures with PBEsol, and then, with r²SCAN+rVV10, the best at each charge that the defect held. A relaxation stops, often at its first step in the second functional, once it is predicted to gain under 4 meV more in the first or 8 meV in the second, and that gain is counted. One that runs out of steps may have up to 50 meV left. The size correction (after Kumagai and Oba) uses a static permittivity of 8.0 to 8.3 by axis.", "Only the nearest neighbours are listed, so longer bonds may be left out.", "The remaining notes are on the crystal's structure and ground state.", "r²SCAN+rVV10 puts Cu's and Ag's filled d levels too high, so such a compound's gap is typically 0.6 to 1.1 eV too narrow, and can close."], "caution": "Some of these results are doubtful; see the notes after them.", "values": {"host_band_gap_eV": 2.21, "stable_charges": [1, 0], "further_charges_may_be_stable": true, "transition_levels": [{"charges": "+1/0", "above_valence_band_eV": null, "below_conduction_band_eV": null}], "formation_energy_with_fermi_level_at_valence_band_top_eV": {"+1": -1.16, "0": null, "-1": 3.51}, "formation_energy_with_fermi_level_in_mid_gap_eV": -0.05, "growth_for_these_energies": {"favours_the_defect": "most", "chemical_potentials_from_elements_at_0_K_eV": {"In": -0.92, "Mg": -2.41}, "in_equilibrium_with": ["the phases into which the crystal would decompose, in its place", "elemental Ag", "solid MgIn₂Se₄ from the Materials Project"]}, "opposite_growth": {"chemical_potentials_from_elements_at_0_K_eV": {"In": -1.71, "Mg": -2.88}, "in_equilibrium_with": ["the phases into which the crystal would decompose, in its place", "solid MgSe from the Materials Project", "solid Ag₂Se from the Materials Project", "solid MgSe₂ from the Materials Project"], "adds_to_formation_energy_eV": 0.32}, "unpaired_electrons": {"+1": 0, "0": 1}}, "structure": {"cell": {"a": 6.051, "c": 11.708}, "sites": [["Ag", "2a", 0, 0, 0], ["Mg", "4d", 0, 0.5, 0.25], ["In", "2b", 0, 0, 0.5], ["Se", "8i", 0.2457, 0.2457, 0.371]], "relaxed_in": "r²SCAN+rVV10", "starting_structure": "a calculated one from the Alexandria database"}, "ground_state": {"method": "r²SCAN+rVV10", "program": "our DFT code", "energy_above_hull_meV_per_atom": 17, "magnetic_order": "none"}, "notes_on_the_results": {"notes": ["Aligned by the mean electrostatic potential, HSE06's valence-band top lies 0.37 eV below r²SCAN+rVV10's, and its conduction-band bottom 0.17 eV above r²SCAN+rVV10's, whose gap is 1.67 eV with the supercell's settings. Unless it is said below, a deep level stays put while those edges move, so its depth changes by that edge's shift.", "It isn't known whether the defect can turn negative.", "At a charge of +1, it has 4 Se at 2.61 Å, where Mg had 4 Se at 2.57 Å. At a charge of 0 the defect has the localised electron. 34% of its orbital is on one In, with 46% in all on four Se nearby. The In's 4 bonds to Se, of 2.61 Å, lengthen by 0.14 Å.", "At a charge of −1 it or the atoms near it can rearrange, but the best such structure that was found misses being stable by 0.40 eV where it comes nearest: it has 3 Se at 2.81 to 2.87 Å, 1 Ag at 3.10 Å, 1 Mg at 3.22 Å and 1 In at 3.34 Å, where Mg had 4 Se at 2.57 Å (of which 1 Se is now 3.52 Å away), and lies 1.4 Å off the site.", "These energies put the crystal 17 meV per atom above its competing phases of other formulas, which is within the functional's error, so it is taken as level with them, which narrows the chemical potentials' range or fixes them.", "The following capture's numbers are only for information, and aren't settled, since the energy of one of its two charges isn't. At a charge of 0 the defect can capture a hole from the valence-band top, which frees 2.06 eV. The atoms then move, by 3.4 amu^½ Å in mass-weighted distance, and give 0.45 eV to phonons, so the emission peaks at 1.61 eV. Of that relaxation, 0.09 eV is the correction for the cell's size, mostly for the ions' polarisation beyond it. The motion and its forces are only those within the cell. By the forces that set off that motion, the phonons' mean energy is 21 meV, and so the Huang–Rhys factor is 22. That makes the band 0.23 eV wide at half its height in the cold, and 0.37 eV at 300 K. The two states' parabolas cross 1.4 eV up, which is the classical barrier to capture without light. Any error in HSE06's gap passes into these energies.", "At a charge of 0 the electron is loosely trapped. In our tests such ones came out up to 1.1 eV deeper than in HSE06, so that charge's energy and levels aren't settled.", "These numbers aren't settled, and are only for information. With the Fermi level at the valence-band top, the formation energy came out at 0.90 eV at a charge of 0. A localised carrier's energy is from an orbital of the distorted cell without it, and moves with its band edge from r²SCAN to HSE06. Counted from the valence-band top, the runs put the level (+1/0) at 2.06 eV.", "With the Fermi level less than 1.16 eV above the valence-band top its energy is below zero, so it would form until it had pushed the Fermi level back."]}, "run_times": {"this_property": ["Our DFT code, r²SCAN single point, 2 runs (8 atoms): 8 s (75 k-points) and 13 s (200 k-points) on 4 vCPUs (AMD EPYC).", "Our DFT code, r²SCAN single point with band energies, 3 runs (8 atoms): from 8 s (75 k-points, bands at 3 k-points) to 15 s (75 k-points, bands at 49 k-points) on 4 vCPUs (AMD EPYC), summing to 34 s.", "Our DFT code, HSE06 single point (8 atoms, 75 k-points): 34 s on 16 vCPUs (AMD EPYC).", "Our DFT code, r²SCAN DFPT Γ-point phonons, permittivity and Born charges with their ground state (8 atoms, 75 k-points, further k-points of its own for the field's response): 42 s on 16 vCPUs (AMD EPYC).", "pydefect, finite-size charge corrections, 14 runs: 2 to 4 s each on 4 vCPUs (AMD EPYC), summing to 39 s.", "Its runs, timed or not, include those on the perfect crystal, and any on an element, but not those behind its hull of competing phases."]}}